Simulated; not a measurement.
{"formula": "Sr2OSe", "space_group": "P4/nmm", "property": "orbital make-up of the electronic states", "method": {"name": "r²SCAN+rVV10, with Löwdin's projections of the states", "program": "our DFT code", "known_error": "In our tests on 61 crystals, our DFT code and VASP agreed within 0.05 eV on a centre and 1 point on a share nine times in ten, but another choice of orbitals often changes a share by 10 to 60% of itself, and typically moves a centre by 0.1 eV, or by 0.3 for an early metal's d and 0.7 for a metal's p."}, "notes": ["Our DFT code projects the states on free atoms' orbitals, made orthogonal by Löwdin's method, and our own script averages over energy, so counts and shares are approximate.", "A shell's centre is the mean energy of the middle 80% of its filled states, over all its element's atoms, and its marks are the means around their 10% and 90% points. Its count includes its share of the bonds, so a formally empty shell has one too.", "What a shell has below the lowest energy that is counted, as in the 2s bands of N, O and F, is left out, so its count can be short.", "Energies are from the valence-band top, and states are counted down to −12 eV. A shell may have gaps between its marks, so its centre is a mean and needn't be a level. Weight in a distant band can pull a mark far out, and the centre too.", "The shares of the highest filled and the lowest empty state are means over any states that are degenerate with them. Those within 0.3 eV can differ, since a flatter band nearby can outweigh that state.", "The rest of the states lies in shells that aren't named, such as most elements' outer s, or in no orbital, as between the atoms. Most metals' empty p shells aren't projected on, so their neighbours' counts and shares take in part of that weight.", "The empty d shell of Sr is projected on for the shares, and not for the counts.", "The d shell of Sr is wide enough to take in part of the neighbours' states, so its weight in the filled states can be too high.", "These states are calculated without spin–orbit coupling, which would split Se 4p.", "The remaining notes are on the crystal's structure and ground state.", "The gap in r²SCAN+rVV10 is typically 20 to 30% too narrow, by our tests."], "structure": {"origin_choice": 2, "cell": {"a": 4.622, "c": 9.151}, "sites": [["Sr", "2a", 0.75, 0.25, 0], ["Sr", "2c", 0.25, 0.25, 0.3432], ["O", "2c", 0.25, 0.25, 0.0884], ["Se", "2c", 0.25, 0.25, 0.6902]], "relaxed_in": "r²SCAN+rVV10", "starting_structure": "a calculated one from the Alexandria database"}, "values": {"filled_shells": {"O 2p": {"electrons_per_atom": 5.4, "centre_eV": -1.5, "lower_mark_eV": -2.2, "upper_mark_eV": -0.7}, "Se 4p": {"electrons_per_atom": 5.4, "centre_eV": -1.0, "lower_mark_eV": -1.9, "upper_mark_eV": -0.4}}, "shares_within_0.3_eV_of_the_valence_band_top_percent": {"Se 4p": 61, "O 2p": 33, "Sr 4d": 4, "the rest": 2}, "shares_within_0.3_eV_of_the_conduction_band_bottom_percent": {"Sr 4d": 94, "Se 4p": 2, "the rest": 4}, "shares_of_the_highest_filled_state_percent": {"Se 4p": 63, "O 2p": 33, "Sr 4d": 2, "the rest": 2}, "shares_of_the_lowest_empty_state_percent": {"Sr 4d": 97, "the rest": 3}}, "ground_state": {"method": "r²SCAN+rVV10", "program": "our DFT code", "energy_above_hull_meV_per_atom": 71, "magnetic_order": "none"}, "run_times": {"this_property": ["Our DFT code, r²SCAN+rVV10 single point with density of states, 2 runs (8 atoms, 108 k-points, 864-point k-mesh for the density of states): 11 to 12 s each on 16 vCPUs (AMD EPYC).", "Of these, the runs added for the analysis of the shells (methods run: r²SCAN+rVV10) used 2.9 vCPU-minutes.", "Of these, the runs added for the analysis of the band edges (methods run: r²SCAN+rVV10) used 3.2 vCPU-minutes.", "A calculation may also rest on runs that weren't added for it."]}}